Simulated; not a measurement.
{"formula": "CsBiZnF6", "space_group": "P-31c", "property": "effective masses", "method": {"name": "r²SCAN without spin–orbit coupling or phonons, as the bare bands' conductivity masses, averaged over each edge's carriers at 300 K", "program": "The DFT code and BoltzTraP2 26.3.1"}, "notes": ["A carrier's mass is the harmonic mean over directions.", "The distance to the next band is the least at one k-point, among the states within 0.1 eV of the edge.", "Spin–orbit coupling on its heavy atoms can change the masses markedly.", "Spin–orbit coupling splits a degenerate valence top, and can make the holes' density-of-states mass lighter.", "Values are capped at 50 mₑ. A heavier mass is only rough, and the interpolation's noise can make it far too light.", "Coordinates of k are in the reciprocal axes of the conventional cell.", "The remaining notes are on the crystal's structure and ground state.", "Without spin–orbit coupling, the gap in r²SCAN of a compound of Pb, Bi or Po can be far wider than the real one, as it is in PbTe and Bi₂Te₃.", "With spin–orbit coupling a gap in r²SCAN is usually too narrow, so it needn't be nearer the real one than the gap without."], "caution": "Some of these results are doubtful; see the notes after them.", "structure": {"cell": {"a": 5.858, "c": 12.643}, "sites": [["Cs", "2b", 0, 0, 0], ["Bi", "2c", "1/3", "2/3", 0.25], ["Zn", "2d", "2/3", "1/3", 0.25], ["F", "12i", 0.0285, 0.4025, 0.6578]], "relaxed_in": "r²SCAN", "starting_structure": "a calculated one from the Alexandria database"}, "values": {"electron_mass_mₑ": 1.1, "electron_masses_by_direction_mₑ": {"in the ab plane": 1.0, "along c": 1.3}, "electron_density_of_states_mass_mₑ": 1.1, "effective_density_of_conduction_states_at_300_K_per_cm3": 2.8e+19, "conduction_bottom_at": "Γ", "distance_to_the_next_conduction_band_eV": 0.18, "hole_mass_mₑ": 8.7, "hole_masses_by_direction_mₑ": {"in the ab plane": 6.0, "along c": "over 50"}, "hole_density_of_states_mass_mₑ": 20, "effective_density_of_valence_states_at_300_K_per_cm3": 2.2e+21, "valence_top_at": "near k = (0.33, 0.33, 0.04)", "distance_to_the_next_valence_band_eV": 0.0}, "ground_state": {"method": "r²SCAN", "program": "dft", "energy_above_hull_meV_per_atom": 67, "magnetic_order": "none"}, "notes_on_the_results": {"notes": ["Holes, whose edge lies at a point near k = (0.33, 0.33, 0.04): 5.99 mₑ in the ab plane and 100 along c, with a harmonic mean of 8.72. Their density-of-states mass, with all bands and valleys, is 19.5 mₑ. Two bands meet at the edge, to within 5 meV."], "on_the_method": {"known_error": "We have no test on bands as narrow as its holes', whose masses depend strongly on the functional, and whose real carriers often hop as small polarons."}}, "run_times": {"this_property": ["r²SCAN single point with band energies, 4 runs (18 atoms, 32 k-points): from 12 s (bands at 1 k-point) to 25 s (bands at 26 k-points) on 4 vCPUs (Intel Xeon), summing to 73 s.", "r²SCAN single point with band energies, 3 runs (18 atoms, 32 k-points): from 12 s (bands at 320 k-points) to 35 s (bands at 126 k-points) on 16 vCPUs, summing to 69 s.", "BoltzTraP2, band interpolation and Boltzmann transport (18 atoms, 4 bands, 160 irreducible k-points): 14 s on 4 vCPUs (Intel Xeon).", "Together these used 24 vCPU-minutes."]}}